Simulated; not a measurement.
{"formula": "CsSb(AsO4)2", "space_group": "P-3", "property": "spin–orbit splittings at the band edges", "method": {"name": "r²SCAN with spin–orbit coupling", "program": "dft", "known_error": "In our tests on 11 semiconductors with no atom heavier than tellurium, r²SCAN's split-off energies were typically 5% under the measured ones (in Carrier and Wei, arXiv:cond-mat/0403409), while its gaps are usually too narrow, and its spin splittings have had only one test against measurement (Sakano et al., arXiv:1205.3005)."}, "notes": ["The bands, and so the gap, were made self-consistent with spin–orbit coupling, with no atom moved.", "The crystal has an inversion, which with time reversal keeps every level twofold, so no band's spins are split.", "The remaining notes are on the crystal's structure and ground state.", "The gap in r²SCAN is typically 20 to 30% too narrow, by our tests."], "values": {"r²SCAN_gap_without_the_coupling_eV": 3.31, "r²SCAN_gap_with_the_coupling_eV": 3.29, "valence_top_at": "A", "conduction_bottom_at": "Γ", "valence_spin_splitting_meV": 0, "valence_spin_splitting_coefficient_α_eV_Å": 0, "conduction_spin_splitting_meV": 0, "conduction_spin_splitting_coefficient_α_eV_Å": 0}, "structure": {"cell": {"a": 4.992, "c": 9.472}, "sites": [["Cs", "1a", 0, 0, 0], ["Sb", "1b", 0, 0, 0.5], ["As", "2d", "1/3", "2/3", 0.3108], ["O", "2d", "1/3", "2/3", 0.139], ["O", "6g", 0.0304, 0.3322, 0.3766]], "relaxed_in": "r²SCAN", "starting_structure": "a calculated one, made by putting other elements into a structure from the Materials Project or the Crystallography Open Database and relaxing it with the learned potential PET-OMat"}, "ground_state": {"method": "r²SCAN", "program": "dft", "energy_above_hull_meV_per_atom": 0, "magnetic_order": "none"}, "notes_on_the_results": {"notes": ["Without the coupling, neither edge is a threefold level that lies clear of the other bands, so no split-off energy is given."]}, "run_times": {"this_property": ["r²SCAN+SOC single point with band energies (12 atoms, 48 k-points, with a search for the band edges over many further k-points): 7 s on 16 vCPUs (AMD EPYC)."]}}